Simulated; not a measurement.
{"formula": "Sr3Mn2O6", "space_group": "R-3c", "property": "electronic permittivity and Born charges", "method": {"name": "HSE06 perturbation theory, with the ions held, on the structure from r²SCAN+U (U = 1.7 eV on Mn), in its magnetic order", "program": "dft", "known_error": "In our tests of HSE06 on 15 magnetic insulators, beside four in which it gave no value or didn't finish, the electronic permittivity was typically 6% from the measured one, and no crystal's mean error was much over 10%, except in two compounds of Eu, whose values were 20 and 51% too high."}, "notes": ["The indices and the reflectance, at normal incidence, hold well below the gap and above the vibrations, and the polarisability is by Clausius and Mossotti's relation. A single permittivity is a mean over directions, and the single index and the reflectance follow from the mean electronic permittivity. The principal indices are listed lowest first, and the birefringence is their spread.", "Tensors have x along a and y in the plane of a and b, and a Born tensor is that of the atom at its site's listed position, with a row for each direction of the field. An element's sites are numbered in the structure's order.", "The structure's stability wasn't tested in HSE06.", "The remaining notes are on the crystal's structure and ground state.", "In our tests on oxides, the gap in r²SCAN with a U missed measured ones by 0.5 eV on average, and was about as often too wide as too narrow.", "r²SCAN+U can choose the wrong magnetic order, or give one to a crystal that really has none."], "caution": "The crystal's structure or ground state is in some doubt; see the notes after the results.", "values": {"electronic_permittivity": 4.2, "refractive_index": 2.05, "principal_refractive_indices": [1.997, 1.997, 2.149], "birefringence": 0.152, "reflectance_below_the_gap": 0.118, "electronic_polarisability_Å3_per_formula_unit": 18.0, "electronic_permittivity_tensor": [[3.99, 0, 0], [0, 3.99, 0], [0, 0, 4.62]], "born_charges_e": [{"site": "Sr", "mean": 2.61, "tensor": [[2.64, 0, 0], [0, 2.89, 0.39], [0, 0.33, 2.29]]}, {"site": "Mn1", "mean": 2.09, "tensor": [[1.3, 0, 0], [0, 1.3, 0], [0, 0, 3.68]]}, {"site": "Mn2", "mean": 3.76, "tensor": [[3.35, 0.04, 0], [-0.04, 3.35, 0], [0, 0, 4.58]]}, {"site": "O", "mean": -2.28, "tensor": [[-1.8, 0.5, -0.24], [0.41, -2.52, 0.5], [-0.31, 0.64, -2.53]]}]}, "structure": {"cell": {"a": 9.598, "c": 10.99}, "sites": [["Sr", "18e", 0.3626, 0, 0.25], ["Mn", "6a", 0, 0, 0.25], ["Mn", "6b", 0, 0, 0], ["O", "36f", 0.0198, 0.1696, 0.394]], "relaxed_in": "r²SCAN+U (U = 1.7 eV on Mn)", "starting_structure": "a guess, made by putting other elements into another crystal's structure, and relaxing or resizing it with learned potentials"}, "ground_state": {"method": "r²SCAN+U", "program": "dft", "energy_above_hull_meV_per_atom": 4, "magnetic_order": "ferrimagnetic", "kind_of_order_is_decided_in_this_method": false}, "notes_on_the_results": {"notes": ["The remaining notes are on the crystal's structure and ground state.", "The magnetic order is undecided, since the lowest states are too close to rank with confidence."]}, "run_times": {"this_property": ["HSE06 single point (22 atoms, 3×3×3 k-mesh, spin-polarised): 57 s on 16 vCPUs (Intel Xeon).", "HSE06 DFPT permittivity and Born charges with their ground state (22 atoms, 3×3×3 k-mesh, further k-points of its own for the field's response, spin-polarised): 6.2 min on 32 vCPUs (Intel Xeon).", "Together these used 3.6 vCPU-hours."]}}